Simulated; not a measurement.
{"formula": "LaPdZn11", "space_group": "C2/m", "property": "optical response and colour of a metal", "method": {"name": "r²SCAN", "program": "dft", "known_error": "In our tests on 21 metals, its reflectance near 633 nm missed the measured one by 4 percentage points in the median, but by 19 to 28 in copper, TiN and AuAl₂, and in an earlier test by 38 in VN."}, "notes": ["The spectrum is that of independent particles, without local fields or spin–orbit coupling. The free electrons' damping isn't calculated, but taken as 0.1 eV. The transitions between bands are smeared by 0.1 eV, and their lifetimes, which would smooth peaks and dips, are left out.", "A reflectance is a flat surface's at normal incidence, and the colour is that of its mirror reflection in daylight. They and ε are means over polarisations. The film is free-standing and has that mean ε, and the sunlight is AM1.5G. The sphere is far smaller than the wavelength, and a value for a range is a mean over photon energy.", "r²SCAN misplaces the f levels of La, so the transitions from or to them are unreliable.", "The lowest plasmon is taken as the first energy at which ε₁ rises through zero with an ε₂ under 2, or under 5 if that zero is sharp. The strongest peak of energy loss can lie far higher. Over 8 eV ε₁ often grazes zero, so the plasmon can be many eV wide, and another zero could have counted. Its energy hasn't been tested against measurement."], "structure": {"cell": {"a": 5.061, "b": 12.791, "c": 6.84, "beta": 111.58}, "sites": [["La", "2a", 0, 0, 0], ["Pd", "2c", 0, 0, 0.5], ["Zn", "2d", 0, 0.5, 0.5], ["Zn", "4e", 0.25, 0.25, 0], ["Zn", "8j", 0.1118, 0.386, 0.2272], ["Zn", "8j", 0.1691, 0.1774, 0.3581]], "relaxed_in": "r²SCAN", "starting_structure": "a calculated one from the Alexandria database"}, "values": {"unscreened_plasma_energy_of_free_electrons_eV": 4.92, "least_unscreened_plasma_energy_over_polarisations_eV": 4.21, "polarisation_of_plasmon_and_onset": "in the direction in which the crystal conducts best", "lowest_plasmon_eV": 12.31, "interband_onset_eV": null, "reflectance_percent": {"450 nm": 66, "550 nm": 68, "633 nm": 66, "650 nm": 66}, "permittivity_at_633_nm": {"ε1": -10, "ε2": 27}, "interband_ε2": {"0.5 eV": 114, "0.75 eV": 64, "1 eV": 46, "1.25 eV": 37, "1.5 eV": 29, "2 eV": 26, "3 eV": 11, "5 eV": 5.9}, "plasmonic_quality_−ε1/ε2_at_633_nm": 0.38, "colour_CIELAB": {"L*": 86, "a*": -2, "b*": 2, "C*": 2}, "sunlight_absorbed_by_an_opaque_piece_percent": 29, "daylight_through_a_10_nm_film_percent": 17, "width_of_hyperbolic_range_eV": 0.0, "absorption_of_a_small_sphere_in_water_um2_per_um3": {"400 to 700 nm": 13, "700 to 1350 nm": 3.6}, "mean_interband_ε2_from_800_to_2500_nm": 53}, "ground_state": {"method": "r²SCAN", "program": "dft", "energy_above_hull_meV_per_atom": 41, "magnetic_order": "none"}, "notes_on_the_results": {"notes": ["The free electrons' plasma energy is 4.92 eV (5.8 at 4° from a, 4.6 nearly perpendicular to the ab plane and 4.2 along b). The plasmon is given for light polarised in the direction in which the crystal conducts best. With the transitions between bands, the lowest plasmon lies at 12.31 eV, where that polarisation's ε₁ rises through zero and ε₂, with the free electrons' part, is 0.90.", "For light polarised in the direction in which the crystal conducts best, the ε₂ of the transitions between bands is already over 1 at 0.3 eV, the lowest energy that is looked at, so no onset is given. A clear window, in which it stays under 1 just above the plasmon, is looked for only where the plasmon lies under 5 eV.", "At 633 nm, depending on the polarisation, the reflectance runs from 64 to 69%, a contrast of 5 points.", "The absorption of a small sphere of it in water has no strong, clear peak between 0.5 and 5 eV, but rises to 77 μm² per μm³ by 5 eV. The sphere's plasmon needs ε₁ near −3.5 and a small ε₂."]}, "run_times": {"this_property": ["r²SCAN single point with independent-particle optics (13 atoms, 375 k-points, 163 bands, k·p interpolation between the k-points): 81 s on 16 vCPUs (AMD EPYC)."]}}